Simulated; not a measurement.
{"formula": "HfCuSn", "space_group": "P6_3mc", "property": "shifts of the vibrations at Γ with pressure", "method": {"name": "harmonic modes at Γ, from force constants by perturbation theory in r²SCAN, in cells with 2% less and more volume, with the shape and atoms relaxed", "program": "The DFT code, with our own scripts for the modes and their slopes", "known_error": "In our only test on a metal, Sb, the slope was nearly twice the measured one, while in 14 insulators without moments, half of 62 measured slopes, all under 10 cm⁻¹ per GPa, were met within 0.4."}, "notes": ["A Grüneisen parameter is −d ln ν/d ln V, and a slope is that times the frequency over the bulk modulus, both at zero pressure and 0 K.", "In our tests, two codes' Grüneisen parameters differed by up to 0.15 for lines above 170 cm⁻¹, and mostly by up to 0.4 for those from 90 to 150, and none under 90 was compared. For a line near 90 cm⁻¹ that pressure softens fast, they were −5.9 and −4.4.", "In our tests on 20 non-magnetic metals in r²SCAN, 1.5 times the k-points along each axis changed the highest line's Grüneisen parameter by 3% or less in 18, and by 10 and 14% in the other two.", "The k-points can move a metal's low modes far: in our tests a denser mesh raised one by half in one metal, and made a large imaginary one real in another.", "The values leave out spin–orbit coupling."], "caution": "Some of these results are doubtful; see the notes after them.", "values": {"highest_mode_slope_cm-1_per_GPa": 3.9, "highest_mode_gruneisen_parameter": 2.1, "least_gruneisen_parameter_of_modes_from_50_cm-1": -0.5, "modes": [{"frequency_cm-1": 94, "symmetry": "A1", "allowed_in": "Raman and infrared", "gruneisen_parameter": -0.5, "slope_cm-1_per_GPa": -0.4, "kinetic_energy_and_motion": "Cu 76%, Hf 23%"}, {"frequency_cm-1": 95, "symmetry": "B1", "allowed_in": "neither Raman nor infrared", "gruneisen_parameter": -0.2, "slope_cm-1_per_GPa": -0.1, "kinetic_energy_and_motion": "Cu 70%, Sn 26%"}, {"frequency_cm-1": 106, "symmetry": "E2", "allowed_in": "Raman", "gruneisen_parameter": 2.3, "slope_cm-1_per_GPa": 2.2, "kinetic_energy_and_motion": "Hf 38%, Cu 35%, Sn 27%"}, {"frequency_cm-1": 127, "symmetry": "E2", "allowed_in": "Raman", "gruneisen_parameter": 1.1, "slope_cm-1_per_GPa": 1.3, "kinetic_energy_and_motion": "Hf 59%, Sn 31%"}, {"frequency_cm-1": 129, "symmetry": "B1", "allowed_in": "neither Raman nor infrared", "gruneisen_parameter": 2.9, "slope_cm-1_per_GPa": 3.3, "kinetic_energy_and_motion": "Hf 96%"}, {"frequency_cm-1": 143, "symmetry": "A1", "allowed_in": "Raman and infrared", "gruneisen_parameter": 0.3, "slope_cm-1_per_GPa": 0.4, "kinetic_energy_and_motion": "Sn 67%, Hf 27%"}, {"frequency_cm-1": 150, "symmetry": "E1", "allowed_in": "Raman and infrared", "gruneisen_parameter": 1.7, "slope_cm-1_per_GPa": 2.3, "kinetic_energy_and_motion": "Hf 49%, Cu 30%, Sn 21%"}, {"frequency_cm-1": 156, "symmetry": "B1", "allowed_in": "neither Raman nor infrared", "gruneisen_parameter": 0.3, "slope_cm-1_per_GPa": 0.5, "kinetic_energy_and_motion": "Sn 72%, Cu 28%"}, {"frequency_cm-1": 199, "symmetry": "E1", "allowed_in": "Raman and infrared", "gruneisen_parameter": 2.24, "slope_cm-1_per_GPa": 4.0, "kinetic_energy_and_motion": "Cu 52%, Sn 46%"}, {"frequency_cm-1": 208, "symmetry": "E2", "allowed_in": "Raman", "gruneisen_parameter": 2.1, "slope_cm-1_per_GPa": 3.9, "kinetic_energy_and_motion": "Cu 55%, Sn 43%"}], "bulk_modulus_GPa": 112, "percent_change_of_axes_for_1_percent_of_volume": {"a": 0.26, "c": 0.48}}, "structure": {"cell": {"a": 4.446, "c": 6.431}, "sites": [["Hf", "2a", 0, 0, 0], ["Cu", "2b", "1/3", "2/3", 0.184], ["Sn", "2b", "1/3", "2/3", 0.7555]], "relaxed_in": "r²SCAN", "starting_structure": "a calculated one from the Materials Project"}, "ground_state": {"method": "r²SCAN", "program": "dft", "energy_above_hull_meV_per_atom": 0, "magnetic_order": "none"}, "notes_on_the_results": {"notes": ["If it's really a metal, free electrons largely hide the infrared lines.", "A separate calculation of its harmonic spectrum, by frozen waves, found no imaginary mode at its own wavevectors."]}, "run_times": {"this_property": ["r²SCAN relaxation in a fixed cell, 5 runs (6 atoms, 968 k-points): from 10 s (1 step) to 15 s (4 steps) on 16 vCPUs (AMD EPYC), summing to 64 s.", "r²SCAN DFPT Γ-point phonons with their ground state, 3 runs (6 atoms, 968 k-points): 5.5 to 6.5 min each on 16 vCPUs, summing to 18 min.", "Together these used 5.0 vCPU-hours."]}}